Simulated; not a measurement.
{"series": "Guests making the same hops into vacancies of amorphous Cu₅₀Ta₅₀, in which only the guest changes", "guest": "Hf", "host": "amorphous Cu₅₀Ta₅₀", "what": "One Hf atom on a site of Cu or Ta, hopping into a vacancy of that site's element beside it. A real glass needn't diffuse by vacancies, which can close up, above all when it's warm.", "method": "Plane-wave PAW DFT in our DFT code, in neutral cells at the host's own lattice, with a Gaussian smearing of 0.1 eV and no vibrational terms. r²SCAN relaxed the atoms to about 0.025 eV/Å, and ran climbing-image elastic bands to 0.06, at the one k-point (¼, ¼, ¼) and without the program's default test that a top has only one unstable direction. Its energies are single points with a search for lower electronic states, on a shifted 2×2×2 mesh, with a smooth cutoff centred on 510 eV, and are extrapolated to no smearing. PBEsol and RPBE have the same structures, scaled to the host's volume in that functional, with no relaxation or search of their own, so a very low barrier can come out negative. They start from r²SCAN's state, or for a foreign guest from V to Ni afresh, with a moment on it.", "search": "The learned potential PET-MAD-S 1.6 tried 24 random vacancies, each with up to three of its nearest like atoms. 12 stayed open at both ends of a hop with a barrier, and each took its easiest such hop. r²SCAN ran 10 of them for the host's own atom, and these are among those that it confirmed. So they aren't a fair sample of all its sites, and probably favour that atom over a guest. A guest starts from that atom's band. The potential also relaxed three bowed paths for it, and r²SCAN ran the lowest that went another way, if that was about as low. Other neighbours' hops, and the vacancy's way back round the guest, weren't tried.", "definitions": "The substitution energy is that of exchanging a host atom for the guest, with both elements as reservoirs. It and the binding count from any lower state to which the host relaxed once its atom was put back (host_settled_by_eV). A vacancy's formation energy is against its own element too. The binding is positive where the guest makes the vacancy cheaper to form. The barrier is the path's top over its start. The activation over the host's own atom is the guest's barrier, less that atom's on the same hop and less the binding. An element's reference is its crystal, relaxed in each functional: hexagonal close-packed Hf; face-centred cubic Cu; body-centred cubic Ta. A rate is (kT/h) exp(−barrier/kT), with that prefactor assumed, for a guest that is already at the start. It ignores the hop back, and so is no rate of diffusion. Neighbours lie within 0.45 Å of the sum of the two covalent radii. Charges and volumes are Bader's, and are null where the program warned of unstable basins at or beside the guest, and for Be, whose charges proved erratic. Moments are Hirshfeld's, and in a host that is otherwise no magnet a small one on the cell alone may be an artefact. atoms_near lists those within 3.6 Å of the guest, by their x, y and z from it in Å. band is at the one k-point, and gives each image's distance of the guest from its start in Å, and its energy in eV. Of the other bands, an unfinished one was usually stopped as too high, so its top is no saddle, and one to no well ends under 0.05 eV below its top. band's_warnings are the program's own codes. estimated_change_at_a_relaxed_volume_eV comes from the pressures and the bulk modulus, and isn't included in any value.", "lab_check": "This missed its check. In 14 cases in glasses of metals alone, changes between guests in the main method's mean activation over the host's own atom were set against those in measured activation energies of diffusion (Hahn et al., 1987; Dörner and Mehrer, 1991; Sharma et al., 1994; Faupel et al., 2003). They were off by a mean of 0.28 eV, or 99% of their measured size, and 3 of the 6 over 0.3 eV had the right sign. No barrier, binding, substitution energy or vacancy's energy was checked by itself.", "known_errors": "Sites differ, and one guest's barriers in one host scatter by a median 60% of their mean. A missed path leaves a barrier too high. Twice as many bowed paths from another seed moved 48 barriers by a mean of 0.000 eV (0.0% of their mean size). Going from the one k-point to the mesh moved 1309 barriers of voids and vacancies by a mean of 0.05 eV (5% of their mean size), and a 3×3×3 mesh then moved 16 voids' barriers by a mean of 0.02 eV (1% of their mean size). VASP's r²SCAN, on the same structures, differed from 23 barriers by a mean of 0.005 eV (0.5% of their mean size). The test of a top's order left 13 voids' barriers unchanged, 12 of them in metallic glasses. Three more, in trial cells of nitrides, gave no comparison, as the repeat found a lower start. No larger cell was tried.", "the_host": {"cells": "3 periodic cells with no surface, chosen from four or five for a low energy and no strong Bragg peak, though so small a cell can be partly ordered or demixed. Learned potentials quenched them from the melt (NEP89, under 1 GPa, at about 2 K/ps; PET-MAD-S 1.6 at about 50 K/ps). The learned PET-MAD-S 1.6 annealed each briefly and kept whichever of 550 or more local disturbances, swaps of unlike atoms among them, lowered it, and r²SCAN relaxed it to about zero stress. Such a glass can still settle further, and a deposited film can be more porous, less pure or crystalline.", "atoms_in_a_cell": {"Cu": 50, "Ta": 50}, "in_r²SCAN_without_spin": {"density_g_cm3": 13.54, "one_cell's_rough_bulk_modulus_GPa": 190, "states_at_the_Fermi_level_per_eV_and_atom": 0.66}}, "over_the_hops": {"on_Cu_sites": {"substitution_energy_eV": {"count": 2, "mean": {"r²SCAN": 0.6, "PBEsol": 0.54, "RPBE": 0.6}, "r²SCAN's_range": [0.49, 0.72], "r²SCAN's_standard_error": 0.11, "methods'_agreement_beyond_0.05_eV": {"on_each_member's_sign": {"agree": 2, "disagree": 0}, "on_each_pair's_order": {"agree": 1, "disagree": 0}}}, "binding_to_the_vacancy_eV": {"count": 1, "mean": {"r²SCAN": 0.0, "PBEsol": -0.01, "RPBE": 0.1}, "methods'_agreement_beyond_0.05_eV": {"on_each_member's_sign": {"agree": 0, "disagree": 0, "too_close_to_tell": 1}}}, "barrier_eV": {"count": 1, "mean": {"r²SCAN": 0.65, "PBEsol": 0.61, "RPBE": 0.48}, "methods'_agreement_beyond_0.05_eV": {"on_each_member's_sign": {"agree": 1, "disagree": 0}}}, "activation_over_the_host's_own_atom_eV": {"count": 1, "mean": {"r²SCAN": -0.49, "PBEsol": -0.47, "RPBE": -0.6}, "methods'_agreement_beyond_0.05_eV": {"on_each_member's_sign": {"agree": 1, "disagree": 0}}}}, "on_Ta_sites": {"substitution_energy_eV": {"count": 2, "mean": {"r²SCAN": -0.04, "PBEsol": -0.08, "RPBE": -0.05}, "r²SCAN's_range": [-0.22, 0.14], "r²SCAN's_standard_error": 0.18, "methods'_agreement_beyond_0.05_eV": {"on_each_member's_sign": {"agree": 2, "disagree": 0}, "on_each_pair's_order": {"agree": 1, "disagree": 0}}}, "binding_to_the_vacancy_eV": {"count": 1, "mean": {"r²SCAN": 0.74, "PBEsol": 0.69, "RPBE": 0.7}, "methods'_agreement_beyond_0.05_eV": {"on_each_member's_sign": {"agree": 1, "disagree": 0}}}, "barrier_eV": {"count": 1, "mean": {"r²SCAN": 0.15, "PBEsol": 0.12, "RPBE": 0.16}, "methods'_agreement_beyond_0.05_eV": {"on_each_member's_sign": {"agree": 1, "disagree": 0}}}, "activation_over_the_host's_own_atom_eV": {"count": 1, "mean": {"r²SCAN": -1.22, "PBEsol": -1.15, "RPBE": -1.15}, "methods'_agreement_beyond_0.05_eV": {"on_each_member's_sign": {"agree": 1, "disagree": 0}}}}}, "hops": [{"hop": 1, "cell": 1, "between_sites_of": "Cu", "no_barrier": "From both sites the guest relaxed to within 1 Å of one place, so it makes no hop between them.", "no_binding": "The guest's places with and without the vacancy are 1.2 Å apart, so the difference between two sites might count as binding.", "doubts": ["At the start, the guest lies over 1 Å from its place in the hop of the host's own atom."], "substitution_energy_eV": {"r²SCAN": 0.49, "PBEsol": 0.46, "RPBE": 0.41}, "barrier_of_the_host's_own_atom_eV": {"r²SCAN": 0.41, "PBEsol": 0.36, "RPBE": 0.22}, "vacancy's_formation_energy_with_no_guest_eV": {"r²SCAN": 1.81, "PBEsol": 1.83, "RPBE": 1.63}, "in_r²SCAN": {"with_no_vacancy": {"distance_from_the_site_Å": 0.3, "neighbours": {"Cu": {"count": 5, "shortest_Å": 2.47, "mean_Å": 2.71}, "Ta": {"count": 8, "shortest_Å": 2.83, "mean_Å": 3.05}}, "charge_e": 1.08, "volume_Å³": 14.8, "moment_μB": 0.0}, "at_the_start": {"neighbours": {"Cu": {"count": 2, "shortest_Å": 2.94, "mean_Å": 3.08}, "Ta": {"count": 11, "shortest_Å": 2.74, "mean_Å": 3.15}}, "charge_e": 1.01, "volume_Å³": 16.4, "moment_μB": 0.0, "atoms_near": "Ta 2.03 -1.19 1.40; Ta -2.66 0.79 -0.11; Ta 1.96 -0.88 -1.94; Cu -0.93 1.53 -2.33; Ta -1.12 1.90 1.96; Ta -1.14 -1.11 -2.61; Ta 0.48 -3.01 -0.79; Ta 2.72 1.58 0.50; Cu -1.05 3.00 -0.48; Ta -2.43 -2.13 -0.40; Ta -2.21 -0.75 2.35; Ta -0.39 -2.92 1.97; Cu 0.88 3.30 0.95"}}}, {"hop": 2, "cell": 1, "between_sites_of": "Ta", "barrier_eV": {"r²SCAN": 0.15, "PBEsol": 0.12, "RPBE": 0.16}, "end_over_start_eV": {"r²SCAN": 0.07, "PBEsol": 0.03, "RPBE": 0.07}, "substitution_energy_eV": {"r²SCAN": 0.14, "PBEsol": 0.08, "RPBE": 0.11}, "binding_to_the_vacancy_eV": {"r²SCAN": 0.74, "PBEsol": 0.69, "RPBE": 0.7}, "activation_over_the_host's_own_atom_eV": {"r²SCAN": -1.22, "PBEsol": -1.15, "RPBE": -1.15}, "barrier_of_the_host's_own_atom_eV": {"r²SCAN": 0.62, "PBEsol": 0.58, "RPBE": 0.61}, "vacancy's_formation_energy_with_no_guest_eV": {"r²SCAN": 2.24, "PBEsol": 2.27, "RPBE": 2.0}, "log10_of_the_hop's_rate_per_s": {"100 °C": {"r²SCAN": 10.9, "PBEsol": 11.3, "RPBE": 10.8, "spread": 0.5}, "400 °C": {"r²SCAN": 12.1, "PBEsol": 12.3, "RPBE": 12.0, "spread": 0.3}}, "in_r²SCAN": {"with_no_vacancy": {"distance_from_the_site_Å": 0.1, "neighbours": {"Cu": {"count": 4, "shortest_Å": 2.68, "mean_Å": 2.73}, "Ta": {"count": 10, "shortest_Å": 2.65, "mean_Å": 3.07}}, "charge_e": null, "moment_μB": 0.0}, "at_the_start": {"neighbours": {"Cu": {"count": 4, "shortest_Å": 2.65, "mean_Å": 2.7}, "Ta": {"count": 10, "shortest_Å": 2.97, "mean_Å": 3.27}}, "charge_e": null, "moment_μB": 0.0, "atoms_near": "Cu 1.11 -1.88 1.50; Cu -0.05 -0.59 -2.60; Cu -0.88 -0.56 2.51; Cu 0.06 1.75 -2.15; Ta 1.53 2.53 0.27; Ta -2.86 0.73 0.83; Ta 2.03 -2.08 -1.03; Ta -2.46 0.65 -1.76; Ta -1.27 2.99 -0.10; Ta -0.59 2.16 2.37; Ta 1.62 0.47 2.85; Ta 2.59 0.81 -2.03; Ta 3.41 0.23 0.65"}, "at_the_top": {"neighbours": {"Cu": {"count": 5, "shortest_Å": 2.59, "mean_Å": 2.88}, "Ta": {"count": 10, "shortest_Å": 2.92, "mean_Å": 3.42}}, "charge_e": 1.44, "volume_Å³": 16.0, "moment_μB": 0.0, "atoms_near": "Cu 0.49 -0.02 -2.55; Cu 1.62 -1.32 1.67; Cu -0.37 -0.03 2.67; Ta -2.03 1.29 -1.66; Ta -2.44 1.29 1.01; Cu 0.55 2.24 -1.93; Ta 2.54 -1.48 -0.85; Ta 0.44 -3.39 0.18; Cu -0.52 -2.42 2.39; Ta 1.96 2.87 0.39; Ta -0.79 3.46 0.06; Cu -2.57 -0.98 2.27; Cu -1.66 -2.90 -1.30"}, "moving_most_across_the_top": "the guest", "at_the_end": {"neighbours": {"Cu": {"count": 7, "shortest_Å": 2.65, "mean_Å": 2.94}, "Ta": {"count": 7, "shortest_Å": 2.95, "mean_Å": 3.17}}, "charge_e": 1.43, "volume_Å³": 15.6, "moment_μB": 0.0}, "jump_Å": 1.56, "neighbours_left_behind": 7, "other_atoms_that_moved_over_1_Å": [], "band": [[0.0, 0.0], [0.1, 0.03], [0.5, 0.12], [0.8, 0.15], [1.0, 0.13], [1.3, 0.05], [1.6, 0.03]], "moved_with_spin": false, "rise_in_the_cell's_pressure_from_start_to_top_GPa": -0.15, "estimated_change_at_a_relaxed_volume_eV": {"barrier": -0.01}}}, {"hop": 3, "cell": 2, "between_sites_of": "Ta", "no_barrier": "The guest hardly rests at its start, as its path rises by under 0.05 eV, on the band or in the single points.", "no_binding": "The pair falls from its start with hardly any barrier, so that is no resting place.", "substitution_energy_eV": {"r²SCAN": -0.22, "PBEsol": -0.24, "RPBE": -0.21}, "barrier_of_the_host's_own_atom_eV": {"r²SCAN": 0.22, "PBEsol": 0.18, "RPBE": 0.2}, "vacancy's_formation_energy_with_no_guest_eV": {"r²SCAN": 2.41, "PBEsol": 2.34, "RPBE": 2.19}, "in_r²SCAN": {"with_no_vacancy": {"distance_from_the_site_Å": 0.2, "neighbours": {"Cu": {"count": 7, "shortest_Å": 2.52, "mean_Å": 2.84}, "Ta": {"count": 7, "shortest_Å": 2.86, "mean_Å": 3.09}}, "charge_e": 1.24, "volume_Å³": 14.5, "moment_μB": 0.0}, "at_the_start": {"neighbours": {"Cu": {"count": 7, "shortest_Å": 2.54, "mean_Å": 2.89}, "Ta": {"count": 7, "shortest_Å": 2.94, "mean_Å": 3.21}}, "charge_e": 1.34, "volume_Å³": 15.4, "moment_μB": 0.0, "atoms_near": "Cu 0.97 -1.45 1.85; Cu 0.86 1.15 2.21; Cu -1.88 1.81 -0.82; Cu 2.32 0.79 -1.44; Cu -1.35 2.01 1.49; Ta -1.95 -0.55 -2.13; Ta -0.35 -2.89 -0.42; Ta 0.73 -1.33 -2.63; Ta 0.72 2.98 -0.17; Ta 0.21 1.54 -2.65; Cu 3.08 -0.82 0.66; Cu 2.88 1.62 0.82"}}}, {"hop": 4, "cell": 3, "between_sites_of": "Cu", "barrier_eV": {"r²SCAN": 0.65, "PBEsol": 0.61, "RPBE": 0.48}, "end_over_start_eV": {"r²SCAN": 0.35, "PBEsol": 0.33, "RPBE": 0.23}, "substitution_energy_eV": {"r²SCAN": 0.72, "PBEsol": 0.62, "RPBE": 0.78}, "binding_to_the_vacancy_eV": {"r²SCAN": 0.0, "PBEsol": -0.01, "RPBE": 0.1}, "activation_over_the_host's_own_atom_eV": {"r²SCAN": -0.49, "PBEsol": -0.47, "RPBE": -0.6}, "barrier_of_the_host's_own_atom_eV": {"r²SCAN": 1.14, "PBEsol": 1.1, "RPBE": 0.97}, "vacancy's_formation_energy_with_no_guest_eV": {"r²SCAN": 0.45, "PBEsol": 0.48, "RPBE": 0.47}, "log10_of_the_hop's_rate_per_s": {"100 °C": {"r²SCAN": 4.2, "PBEsol": 4.6, "RPBE": 6.4, "spread": 2.2}, "400 °C": {"r²SCAN": 8.3, "PBEsol": 8.6, "RPBE": 9.6, "spread": 1.3}}, "in_r²SCAN": {"with_no_vacancy": {"distance_from_the_site_Å": 0.5, "neighbours": {"Cu": {"count": 8, "shortest_Å": 2.59, "mean_Å": 2.87}, "Ta": {"count": 6, "shortest_Å": 2.77, "mean_Å": 2.99}}, "charge_e": 1.1, "volume_Å³": 14.4, "moment_μB": 0.0}, "at_the_start": {"neighbours": {"Cu": {"count": 7, "shortest_Å": 2.54, "mean_Å": 2.82}, "Ta": {"count": 6, "shortest_Å": 2.77, "mean_Å": 2.98}}, "charge_e": 1.05, "volume_Å³": 14.6, "moment_μB": 0.0, "atoms_near": "Cu 1.76 1.24 1.36; Cu -0.44 0.32 -2.54; Cu 1.62 1.71 -1.19; Cu -0.98 -2.38 0.76; Ta -2.61 -0.45 -0.80; Ta 1.91 -1.74 1.08; Ta -1.80 0.07 2.17; Ta -0.82 2.63 -0.99; Cu 0.63 -0.45 2.85; Ta 1.58 -1.37 -2.14; Cu -0.83 -2.49 -1.67; Cu -2.44 1.91 0.76; Ta 3.57 -0.01 -0.36"}, "at_the_top": {"neighbours": {"Cu": {"count": 5, "shortest_Å": 2.52, "mean_Å": 2.85}, "Ta": {"count": 8, "shortest_Å": 2.62, "mean_Å": 3.11}}, "charge_e": 1.04, "volume_Å³": 15.4, "moment_μB": 0.0, "atoms_near": "Cu -1.74 -1.07 1.48; Cu -1.96 -1.09 -1.16; Ta 1.58 1.03 -1.81; Cu -0.82 2.00 -1.54; Ta 1.42 0.07 2.33; Ta 2.80 -1.08 -0.11; Cu -0.51 -0.24 -3.02; Ta -2.87 1.24 -0.13; Ta -1.36 1.31 2.51; Ta 0.36 -3.04 1.10; Cu 1.14 3.28 -0.37; Ta 3.02 1.67 0.66; Ta 0.35 -2.88 -2.02"}, "moving_most_across_the_top": "the guest", "at_the_end": {"neighbours": {"Cu": {"count": 5, "shortest_Å": 2.48, "mean_Å": 2.76}, "Ta": {"count": 8, "shortest_Å": 2.68, "mean_Å": 3.13}}, "charge_e": 0.95, "volume_Å³": 15.4, "moment_μB": 0.0}, "jump_Å": 2.92, "neighbours_left_behind": 6, "other_atoms_that_moved_over_1_Å": ["Ta 1.6", "Cu 1.0"], "band": [[0.0, 0.0], [0.3, 0.2], [0.6, 0.46], [0.9, 0.5], [1.3, 0.56], [1.9, 0.65], [2.6, 0.53], [2.9, 0.45]], "moved_with_spin": false, "rise_in_the_cell's_pressure_from_start_to_top_GPa": 0.22, "estimated_change_at_a_relaxed_volume_eV": {"barrier": 0.0}}}], "run_times": ["r²SCAN relaxations and elastic bands in our DFT code, for a hop into a vacancy, 3 runs (99 atoms): 32 to 36 s each on one H200.", "searches for lower electronic states, and single points in r²SCAN, PBEsol and RPBE, in our DFT code, 6 runs (99 to 100 atoms): 49 to 163 s each on one H200.", "a search for paths on the learned potential PET-MAD-S 1.6, 4 runs (99 atoms): 51 to 851 s each on 4 vCPUs (AMD EPYC, Intel Xeon).", "r²SCAN relaxations and elastic bands in our DFT code, for a hop into a vacancy, 5 runs (99 atoms): 22 to 57 s each on one H100.", "searches for lower electronic states, and single points in r²SCAN, PBEsol and RPBE, in our DFT code, 9 runs (99 to 100 atoms): 53 to 164 s each on one H100.", "r²SCAN relaxations in our DFT code, of a guest on the host's site, 4 runs (100 atoms): 192 to 1,339 s each on 8 vCPUs (AMD EPYC, Intel Xeon).", "r²SCAN relaxation of an element's crystal in our DFT code, 3 runs (1 to 2 atoms): 9 to 15 s each on 8 vCPUs (AMD EPYC).", "PBEsol relaxation of an element's crystal in our DFT code, 3 runs (1 to 2 atoms): 7 to 10 s each on 8 vCPUs (AMD EPYC).", "RPBE relaxation of an element's crystal in our DFT code, 3 runs (1 to 2 atoms): 8 to 11 s each on 8 vCPUs (AMD EPYC)."]}